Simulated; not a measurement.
{"title": "Diffusion of Hf through ordered Ti₂CN, by Ti vacancies", "series": ["Guests in ordered Ti₂CN, on the Ti site", "Hf in conducting nitrides, on a metal's site"], "method": "Plane-wave PAW DFT in our DFT code, in a neutral periodic cell of the ideal crystal, of fixed size, at 0 K, with no zero-point energy or spin–orbit coupling. The learned potential PET-OMat-S 1.0 proposed starting structures, and gives none of the values. r²SCAN relaxed them with quicker settings: a 2×2×2 k-mesh, a smearing of 0.2 eV, coarser grids, larger cores for a host's late metals, and plane waves that fade out around 390 eV. r²SCAN's energies are single points at those structures, on a 6×6×6 mesh (interpolated from a coarser one) with that cutoff at 510 eV and a search for lower electronic and magnetic states, and are extrapolated from a smearing of 0.1 eV to none. PBEsol, RPBE and optB86b-vdW gave single points on the coarse mesh, with spin only where r²SCAN has moments and with those structures stretched to each one's own lattice, and take r²SCAN's correction for the mesh.", "search": "The potential found 26 forms and tried 109 paths between them. r²SCAN then made 15 relaxations, screened the saddles that could matter by single points, and made 16 climbing-image elastic bands, from bent starts. No saddle's vibrations were calculated. The search allows one vacancy, within 5.4 Å of the guest, and at most one host atom on a wrong site, so it leaves out clusters of vacancies. This is diffusion through the perfect lattice, while in a real film grain boundaries are often much faster.", "definitions": "The migration barrier is the highest saddle of the lowest path found on which the guest can travel without end, over the defect's lowest form. The pair has to travel as a whole, so the vacancy must also get round the guest, or leave it and come back. A binding energy is positive where the two attract. The activation energies are the highest saddle over the lone guest on its site, with and without the cost of making the vacancy, and hold at low temperature while few guests are paired. But where a vacancy costs less than the binding energy, most guests on these sites are paired in equilibrium, so the one with equilibrium vacancies counts from the pair, and equals the migration barrier. Clusters aren't allowed for. A guest that prefers another sort of site has to pay that difference too. A removed host atom joins its own pure element (hexagonal close-packed Ti; diamond; N₂ gas), so energies for different sites aren't for one equilibrium. A relaxation volume is by how much the defect would swell the crystal at a fixed shape (which the bulk modulus also assumes), and directions are on the conventional cell's three axes.", "known_errors": "Against measurements, the main method's activation energies with equilibrium vacancies, taken at a pure element's chemical potential or midway between the two and not at these records' narrower limits, were 51% off on average (2.25 eV, and at worst 101% too high, for Mo in MoSi₂) for 10 cases in TiC, ZrC, NbC, NiAl, MoSi₂, TiSi₂, CoSi₂ and TiN, and 9 were too high. That misses our mark for the values. The other functionals erred alike. The cell's size and the search's limits explain a part. The rest, which wasn't tested, is probably that real samples are off stoichiometry, and diffuse by clusters of defects or along boundaries. So diffusion in a real film may be many decades faster. The barrier wasn't checked apart from the other terms. In tests, a final mesh 1.6 times as dense moved 9 barriers by 0.01 eV on average (0.4% of their size, and 0.03 eV at most), and 21 vacancies' formation energies by 0.03 eV on average (1.4% of their size, and 0.13 eV at most). Cells of twice the size moved 14 barriers by 0.09 eV on average (3.0% of their size, and 0.39 eV at most), and 12 vacancies' formation energies by 0.07 eV on average (2.3% of their size, and 0.29 eV at most). VASP in our DFT code's place moved 7 barriers by 0.01 eV on average (0.3% of their size, and 0.02 eV at most), and 4 vacancies' formation energies by 0.01 eV on average (0.3% of their size, and 0.02 eV at most). The search can miss a lower path or form. Of 53 routes that a test searched again, twice as hard and with other potentials, 4 ended with a saddle or a resting form over 0.1 eV lower, and 2 with one that much higher, by up to 23% of the barrier. Binding energies are less sure in proportion. The denser mesh moved 7 of them by 0.03 eV on average (9% of their size, and 0.06 eV at most), and the larger cells moved 10 by 0.04 eV (10%, and 0.14 eV at most).", "host": {"name": "ordered Ti₂CN", "structure": "rock salt with C and N in the γ-LiFeO₂ order, as a model of the random alloy", "space_group": "I4_1/amd (141)", "r²SCAN lattice constants, Å": [4.272, 4.272, 8.582], "r²SCAN bulk modulus, GPa": 280, "supercell": "128 sites, at least 12.08 Å from their images", "formation energy, eV per atom": {"r²SCAN": -1.54, "PBEsol": -1.47, "RPBE": -1.24, "optB86b-vdW": -1.49}, "r²SCAN mean Bader charges, e": {"Ti": 1.83, "C": -1.9, "N": -1.76}}, "values": {"migration barrier, eV": {"r²SCAN": 4.67, "PBEsol": 4.79, "RPBE": 4.36, "optB86b-vdW": 4.67}, "vacancy's formation energy, eV": {"against pure Ti": {"r²SCAN": 5.65, "PBEsol": 6.03, "RPBE": 5.2, "optB86b-vdW": 5.8}}, "activation energy with equilibrium vacancies, eV": {"against pure Ti": {"r²SCAN": 10.17, "PBEsol": 10.67, "RPBE": 9.42, "optB86b-vdW": 10.32}}, "binding energy of the lowest pair, eV": {"r²SCAN": 0.15, "PBEsol": 0.15, "RPBE": 0.14, "optB86b-vdW": 0.14}, "activation energy at a fixed concentration of vacancies, eV": {"r²SCAN": 4.52, "PBEsol": 4.65, "RPBE": 4.22, "optB86b-vdW": 4.53}, "r²SCAN binding energy of a pair 5.22 Å apart, partly with the quicker settings, eV": 0.02, "the path's highest hop that moves the guest": {"in which": "the guest moves 2.85 Å", "its top over the lowest pair, eV": {"r²SCAN": 4.45, "PBEsol": 4.5, "RPBE": 4.19, "optB86b-vdW": 4.4}}, "directions": "That barrier is for travel along [1 0 0] or any equivalent. A vacancy that goes further than 5.4 Å from the guest wasn't tried, and might open more directions at that barrier.", "migration barrier in all three dimensions (an upper bound), eV": {"r²SCAN": 5.28, "PBEsol": 5.34, "RPBE": 4.97, "optB86b-vdW": 5.22}, "agreement": "r²SCAN, PBEsol, RPBE and optB86b-vdW put the migration barrier from 4.36 to 4.79 eV, a spread of 9% of r²SCAN's value."}, "rates": {"about": "Each is log₁₀ of a rate in s⁻¹, as ν exp(−E/kT) with that functional's energy. ν is 7.3 THz, the frequency in a sine-shaped well of the limiting hop's r²SCAN height, length and mass. That leaves out the entropy and the number of equivalent hops, which can add two or more decades, and an error of 0.1 eV is 0.75 decades at 400 °C.", "one pair's passages over the highest saddle": {"100 °C": {"r²SCAN": -50.2, "PBEsol": -51.9, "RPBE": -46.0, "optB86b-vdW": -50.2}, "400 °C": {"r²SCAN": -22.1, "PBEsol": -23.0, "RPBE": -19.7, "optB86b-vdW": -22.1}, "800 °C": {"r²SCAN": -9.1, "PBEsol": -9.6, "RPBE": -7.6, "optB86b-vdW": -9.1}}}, "the lowest form, in r²SCAN": {"form": "The guest is on a site of Ti, 0.11 Å from its centre. Empty site: Ti (3.0 Å from the guest).", "guest's nearest atoms' distances, Å": {"N": [2.14, 2.14, 2.23], "C": [2.19, 2.19, 2.25]}, "guest's Bader charge, e": 2.14, "guest's Bader volume, Å³": 10.2, "guest's moment, μB": 0.0, "relaxation volume, Å³": 3.3, "atoms around the guest (x y z from it, Å)": "N 2.13 0.00 0.17; N -0.18 0.00 -2.14; C -0.05 2.19 0.06; C -0.05 -2.19 0.06; N -2.23 0.00 0.06; C -0.06 0.00 2.25; Ti -0.03 -2.14 -2.09; Ti -0.03 2.14 -2.09; Ti 2.09 2.14 0.01; Ti 2.09 -2.14 0.01; Ti -0.05 -2.15 2.20; Ti -0.05 2.15 2.20; Ti 2.09 0.00 2.26; Ti -2.23 0.00 -2.12; Ti -2.20 2.15 0.03; Ti -2.20 -2.15 0.03; Ti -2.20 0.00 2.25"}, "the highest saddle, in r²SCAN": {"on a hop in which": "an atom of Ti moves 2.96 Å", "that atom's nearest atoms' distances, Å": {"N": [1.87, 2.21], "C": [1.88, 2.18]}, "guest's nearest atoms' distances, Å": {"N": [2.16, 2.18, 2.19], "C": [2.17, 2.2, 2.22]}, "guest's Bader charge, e": 2.11, "guest's Bader volume, Å³": 10.2, "guest's moment, μB": 0.0, "relaxation volume, Å³": 9.9, "atoms around the guest (x y z from it, Å)": "N -0.05 -0.03 -2.16; C 0.05 -2.17 -0.03; N -2.18 -0.01 0.02; N 2.17 0.23 0.24; C -0.01 2.20 0.02; C -0.01 -0.01 2.22; Ti 2.51 -1.08 -1.06; Ti 0.03 2.13 -2.13; Ti 0.05 -2.15 2.13; Ti 0.01 -2.18 -2.13; Ti -0.02 2.15 2.17; Ti -2.15 -2.18 -0.02; Ti -2.16 2.17 -0.02; Ti -2.16 -0.02 -2.17; Ti 2.14 2.20 -0.01; Ti -2.14 -0.02 2.21; Ti 2.14 -0.02 2.23"}, "path": {"about": "Energies here are r²SCAN's with the quicker settings, over form A, which is the lowest with the final ones. These hops can be repeated without end, and each round advances the guest by 2.14 Å along [1 0 0] on average.", "forms": {"A": {"energy, eV": 0.0, "form": "The guest is on a site of Ti, 0.11 Å from its centre. Empty site: Ti (3.0 Å from the guest)."}, "B": {"energy, eV": -0.02, "form": "The guest is on a site of Ti, 0.1 Å from its centre. Empty site: Ti (2.9 Å from the guest)."}, "C": {"energy, eV": 0.09, "form": "The guest is on a site of Ti, 0.04 Å from its centre. Empty site: Ti (5.2 Å from the guest)."}, "D": {"energy, eV": 0.03, "form": "The guest is on a site of Ti, 0.08 Å from its centre. Empty site: Ti (3.0 Å from the guest)."}}, "hops": [{"from": "B", "to": "C", "in which": "an atom of Ti moves 2.86 Å", "top, eV": 4.49}, {"from": "C", "to": "D", "in which": "an atom of Ti moves 2.88 Å", "top, eV": 4.46}, {"from": "D", "to": "A", "in which": "an atom of Ti moves 2.96 Å", "top, eV": 4.61}, {"from": "A", "to": "A", "in which": "the guest moves 2.85 Å", "top, eV": 4.38}, {"from": "A", "to": "D", "in which": "an atom of Ti moves 2.96 Å", "top, eV": 4.61}, {"from": "D", "to": "C", "in which": "an atom of Ti moves 2.88 Å", "top, eV": 4.46}, {"from": "C", "to": "B", "in which": "an atom of Ti moves 2.86 Å", "top, eV": 4.49}]}, "run_times": ["r²SCAN relaxation of the perfect supercell, in our DFT code (128 atoms): 63 s on 16 vCPUs (AMD EPYC).", "r²SCAN single points at the full cutoff, on the fine mesh with a search for lower electronic states, and on the coarse mesh, in our DFT code, 2 runs (127 to 128 atoms): 909 to 1,407 s each on 16 vCPUs (AMD EPYC).", "single points in PBEsol, RPBE, optB86b-vdW, in our DFT code, 2 runs (127 to 128 atoms): 143 to 156 s each on 8 vCPUs (AMD EPYC).", "relaxations of a reference crystal or molecule in each functional, in our DFT code, 10 runs (2 to 8 atoms): 5 to 119 s each on 8 vCPUs (AMD EPYC).", "a search for forms and paths with the learned potential PET-OMat-S 1.0, which only proposes structures (127 atoms): 945 s on 8 vCPUs (Intel Xeon).", "a stretch of the search for the lowest path, which is many r²SCAN relaxations and elastic bands, in our DFT code (127 atoms): 326 s on one H100.", "r²SCAN single points at the full cutoff, on the fine mesh with a search for lower electronic states, and on the coarse mesh, in our DFT code, 11 runs (127 to 128 atoms): 39 to 47 s each on one H100.", "single points in PBEsol, RPBE, optB86b-vdW, in our DFT code, 2 runs (127 to 128 atoms): 14 to 53 s each on one H100.", "a search for single sites' forms with the learned potential PET-OMat-S 1.0, which only proposes structures, 2 runs (127 to 128 atoms): 80 to 212 s each on 4 vCPUs (AMD EPYC, Intel Xeon).", "r²SCAN relaxations of one site, in our DFT code, 2 runs (127 to 128 atoms): 103 to 420 s each on 8 vCPUs (AMD EPYC, AMD EPYC 9755)."]}